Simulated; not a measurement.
{"formula": "Y6SbAs2Se3", "space_group": "C2/m", "property": "orbital make-up of the electronic states", "method": {"name": "r²SCAN+rVV10, with Löwdin's projections of the states", "program": "our DFT code", "known_error": "In our tests on 61 crystals, our DFT code and VASP agreed within 0.05 eV on a centre and 1 point on a share nine times in ten, but another choice of orbitals often changes a share by 10 to 60% of itself, and typically moves a centre by 0.1 eV, or by 0.3 for an early metal's d and 0.7 for a metal's p."}, "notes": ["Our DFT code projects the states on free atoms' orbitals, made orthogonal by Löwdin's method, and our own script averages over energy, so counts and shares are approximate.", "A shell's centre is the mean energy of the middle 80% of its filled states, over all its element's atoms, and its marks are the means around their 10% and 90% points. Its count includes its share of the bonds, so a formally empty shell has one too.", "Energies are from the Fermi level, and states are counted down to −17 eV. A shell may have gaps between its marks, so its centre is a mean and needn't be a level. Weight in a distant band can pull a mark far out, and the centre too.", "Densities of states are of both spins, and are converged to about 5%, except beside narrow peaks and in dips. Those at the Fermi level are averaged over about 0.1 eV, so beside a steep edge they take in its tail.", "The rest of the states lies in shells that aren't named, such as most elements' outer s, or in no orbital, as between the atoms. Most metals' empty p shells aren't projected on, so their neighbours' counts and shares take in part of that weight.", "The d shell of Y is wide enough to take in part of the neighbours' states, so its weight in the filled states and at the Fermi level can be too high.", "These states are calculated without spin–orbit coupling, which would split Sb 5p and Se 4p."], "values": {"filled_shells": {"Y 4d": {"electrons_per_atom": 2.1, "centre_eV": null, "lower_mark_eV": null, "upper_mark_eV": -0.5}, "Sb 5s": {"electrons_per_atom": 1.5, "centre_eV": -10.04, "lower_mark_eV": -10.3, "upper_mark_eV": -9.1}, "Sb 5p": {"electrons_per_atom": 3.9, "centre_eV": -3.01, "lower_mark_eV": -4.7, "upper_mark_eV": -2.1}, "As 4s": {"electrons_per_atom": 1.5, "centre_eV": -11.52, "lower_mark_eV": -11.7, "upper_mark_eV": -11.1}, "As 4p": {"electrons_per_atom": 3.9, "centre_eV": -3.39, "lower_mark_eV": -4.7, "upper_mark_eV": -2.6}, "Se 4p": {"electrons_per_atom": 4.7, "centre_eV": -4.96, "lower_mark_eV": -5.9, "upper_mark_eV": -3.6}}, "states_at_the_fermi_level_per_eV_per_atom": 0.34, "mean_states_per_eV_per_atom_in_ranges_from_the_fermi_level": {"−1.5 to 0 eV": 0.17, "−0.3 to 0 eV": 0.29, "0 to 0.3 eV": 0.35, "0 to 1.5 eV": 0.56}, "shares_at_the_fermi_level_percent": {"Y 4d": 83, "Se 4p": 5, "As 4p": 3, "Sb 5p": 3, "the rest": 6}, "states_at_the_fermi_level_per_eV_per_atom_of_its_element": {"Y 4d": 0.56, "Sb 5s": 0.005, "Sb 5p": 0.12, "As 4s": 0.003, "As 4p": 0.061, "Se 4p": 0.072}}, "structure": {"cell": {"a": 18.007, "b": 4.127, "c": 8.275, "beta": 103.07}, "sites": [["Y", "4i", 0.1708, 0, 0.0974], ["Y", "4i", 0.1707, 0, 0.5772], ["Y", "4i", 0.4954, 0, 0.739], ["Sb", "2a", 0, 0, 0], ["As", "4i", 0.3327, 0, 0.6649], ["Se", "2c", 0, 0, 0.5], ["Se", "4i", 0.3354, 0, 0.1669]], "relaxed_in": "r²SCAN+rVV10", "starting_structure": "a calculated one from the Alexandria database"}, "ground_state": {"method": "r²SCAN+rVV10", "program": "our DFT code", "energy_above_hull_meV_per_atom": 16, "magnetic_order": "none"}, "notes_on_the_results": {"notes": ["Part of Y 4d lies far down, among the s bands, which pull its lower mark down to −9.7 eV, and can pull its centre too, which comes out at −3.67 eV, so neither is given as a value.", "Within 1.5 eV of the Fermi level the density of states, per eV and atom and averaged over about 0.1 eV, is highest (0.86) at the upper end of that range. Within 1.5 eV of the Fermi level it is lowest (0.029) at the lower end of that range."]}, "run_times": {"this_property": ["Our DFT code, r²SCAN+rVV10 single point with density of states (12 atoms, 405 k-points, 2,048-point k-mesh for the density of states): 95 s on 16 vCPUs (AMD EPYC)."]}}